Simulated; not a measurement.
{"step": "CH3CH* → CH3C* + H*", "face": "Ru(0001)", "about": "Part of a network of reactions for the thermal atomic layer deposition of Ru on itself. The slab was cut from the crystal at rev-vdW-DF2's lattice (a = 2.711, c = 4.276 Å), and is 6.4 Å thick, with its lowest 50% of atoms held. In rev-vdW-DF2's tests of this slab with Cl, CO and an adatom, a finer k-mesh than the energies' moved an energy of adsorption by up to 0.01 eV (0.5%), a wider cell (where the site was the same) by 0.01 eV (0.6%), and more held layers by 0.07 eV (3.3%), where the percentages are of those energies' mean size.", "method": "Plane-wave PAW DFT in our DFT code. rev-vdW-DF2 made the structures and vibrations, from starts that learned potentials proposed, and r²SCAN+rVV10, optB88-vdW and RPBE are single points on those structures. optB88-vdW is close kin to rev-vdW-DF2, so their agreement shows little, and RPBE has no dispersion, so it binds large fragments too weakly. A star marks what is adsorbed. Each fragment is alone in its cell on a clean face, where a film that grows is crowded and rough. Energies are electronic, with no zero-point energy unless they say so. The slab is Ru64, with its lowest 32 atoms held, in a cell of 1.02 nm² by 22.5 Å, with a dipole correction. Its k-mesh is 2×2 shifted for structures and 3×3 shifted for energies, which are extrapolated from a Gaussian smearing of 0.2 eV. Each energy had a search for lower electronic states. rev-vdW-DF2's also tested for a magnet, and the other methods have spin only where it found one. Wavenumbers are with the slab held still, so by the reduced mass the stretch of a bond to one of its atoms is too low, by up to about half where that atom is much the lighter. Reactants and products are each at their lowest found, and apart, from runs that aren't among those timed here. Atoms count as bonded within 1.22 times the sum of their covalent radii plus 0.1 Å, and hollows of different stacking aren't told apart.", "search": "The learned potential PET-MAD began 18 scans and 40 guesses with the bonds half made, and refined the lowest, which it also tried at 24 other places. Another learned potential climbed from 32 copies of the lowest tops. DFT tried 2 of the lowest paths, and a lower one may exist. Moves between sites and conformers are taken to be faster than the step. One calculator jumped between all these structures, which is the likely cause of any warning on its trajectory's energy.", "known_errors": ["Against 15 barriers of small molecules on Ru, Rh, Ir and NiAl, derived from measurements (three are those of functionals that match molecular beams, one of them RPBE), the mean absolute error was 0.41 eV (46% of the mean size) in rev-vdW-DF2, 0.50 (55%) in r²SCAN+rVV10, 0.35 (39%) in optB88-vdW and 0.16 (18%) in RPBE. On average rev-vdW-DF2 put the 7 from the gas 0.56 eV (77%) too low, the 5 splittings on the surface 0.29 eV (31%) too low and the 3 recombinations 0.28 eV (22%) too high. In rev-vdW-DF2, 29 differences between them of over 0.2 eV (0.87 on average) were 58% off, and 86% had the right sign. So rev-vdW-DF2 missed our pass mark (0.2 eV and 25%, with differences under 50% off and 85% right in sign). RPBE met it. Trends between faces are barely tested. No measured case had a halogen, a precursor or a large ligand, or was on Mo or a silicide.", "A random 162 steps were searched again on PET-MAD alone, about three times as hard and from another seed. In rev-vdW-DF2 its top was over 0.1 eV lower (about 14% of a typical barrier) in 24, and that much higher in 11. Only 10 of the lower ones were converged saddles that lead to the products, and those were at most 0.5 eV lower.", "As a test of the program alone, VASP made r²SCAN+rVV10 single points on the same structures for 1099 steps of smaller fragments without spin. Its barriers differed from our DFT code's by a mean 0.004 eV (0.6% of their mean size), and by at most 0.03."], "outcome": "The top is a saddle that was converged on DFT's forces, with a negative curvature along its mode. DFT relaxations from its two sides gave the structures before and after it. Those could stop at 0.05 eV/Å, so either may be a shelf and no true minimum.", "top_above_the_reactants_eV": {"rev-vdW-DF2": 0.01, "r²SCAN+rVV10": 0.01, "optB88-vdW": 0.03, "RPBE": 0.03, "range": "0.02 eV, of values near zero (0.02 eV without RPBE)"}, "reaction_energy_eV": {"rev-vdW-DF2": -0.73, "r²SCAN+rVV10": -0.79, "optB88-vdW": -0.72, "RPBE": -0.69, "range": "0.10 eV, 14% of their mean size (0.07 eV without RPBE)", "signs": "agree"}, "rates": {"about": "By transition-state theory, at kT/h over the highest in free energy of the top and the two sides, with no tunnelling, diffusion or count of equivalent paths. Where two fragments meet, a constant is per site, and is to be multiplied by both coverages. The adsorbate's atoms vibrate harmonically on a rigid slab, with imaginary modes and those under 50 cm⁻¹ raised to that, which understates the entropy of what is loosely bound.", "°C": [200, 300, 400], "forward": {"rev-vdW-DF2_zero_point_change_to_the_top_eV": -0.06, "rev-vdW-DF2_prefactor_over_the_top_at_300_°C_per_s": "5.9e+12", "log10_rate_constant_per_s": {"rev-vdW-DF2": [13.0, 13.1, 13.1], "r²SCAN+rVV10": [13.0, 13.1, 13.1], "optB88-vdW": [13.0, 13.1, 13.1], "RPBE": [13.0, 13.1, 13.1], "range": [0.0, 0.0, 0.0], "range_without_RPBE": [0.0, 0.0, 0.0]}}, "backward": {"rev-vdW-DF2_zero_point_change_to_the_top_eV": 0.0, "rev-vdW-DF2_prefactor_over_the_top_at_300_°C_per_s": "3.0e+12", "log10_rate_constant_per_s": {"rev-vdW-DF2": [4.2, 5.8, 6.9], "r²SCAN+rVV10": [3.6, 5.3, 6.4], "optB88-vdW": [4.3, 5.9, 6.9], "RPBE": [4.7, 6.1, 7.1], "range": [1.1, 0.8, 0.7], "range_without_RPBE": [0.7, 0.6, 0.5]}}}, "in_rev-vdW-DF2": {"apart": {"CH3CH*": "C to 3 Ru; H to 1 Ru", "CH3C*": "C to 3 Ru", "H*": "H to 3 Ru"}, "along_the_path": {"before": {"eV_against_the_top_on_the_structures_mesh": -0.02, "parting_C1–H2_Å": 1.25, "bonded": "C to 3 Ru; H to 1 Ru"}, "top": {"eV_against_the_top_on_the_structures_mesh": 0.0, "parting_C1–H2_Å": 1.43, "bonded": "C to 3 Ru; H to 1 Ru"}, "after": {"eV_against_the_top_on_the_structures_mesh": -0.73, "parting_C1–H2_Å": 3.16, "bonded": "C to 3 Ru; H to 3 Ru"}}, "at_the_top": {"bonds_to_the_slab_Å": {"C1–Ru(s)": [2.06, 2.07, 2.1], "H2–Ru(s)": [1.67]}, "own_bonds_Å": {"C1–C3": 1.52, "C3–H4": 1.1, "C3–H5": 1.1, "C3–H6": 1.1}, "bader_charge_e": -0.39, "bader_charges_e": {"C1": -0.46, "H2": -0.04, "C3": 0.03, "H4": 0.03, "H5": 0.03, "H6": 0.03}, "work_function_eV": {"clean": 5.3, "with_it": 4.88}, "d_band_centre_of_the_bonded_atoms_when_clean_eV": -1.46, "largest_move_of_a_slab_atom_Å": 0.1, "wavenumbers_cm-1": "470i 124 168 203 341 365 485 531 954 992 1036 1333 1406 1410 1923 2909 2968 3006", "structure_Å": "C1 0.00 0.00 1.38; H2 -0.01 1.39 1.70; C3 0.00 -0.40 2.85; H4 0.00 -1.49 2.95; H5 0.89 0.00 3.36; H6 -0.90 -0.01 3.36; Ru(s) 1.41 -0.76 0.08; Ru(s) 0.00 1.62 0.04; Ru(s) -1.41 -0.77 0.08"}}, "run_times": ["a search for a fragment's poses with the learned potential PET-MAD (70 atoms): 147 s on 16 vCPUs (AMD EPYC).", "a search for a step's saddles with the learned potential PET-MAD (70 atoms): 251 s on 16 vCPUs (AMD EPYC).", "rev-vdW-DF2 search for a saddle and its ends in our DFT code, with the learned potential PET-MAD choosing the steps (70 atoms): 408 s on 16 vCPUs (AMD EPYC).", "rev-vdW-DF2 relaxation of a slab in our DFT code (64 atoms): 29 s on 16 vCPUs (AMD EPYC).", "rev-vdW-DF2 single point on a slab in our DFT code, with a search for lower electronic states, 3 runs (64 to 70 atoms): 16 to 310 s each on 16 vCPUs (AMD EPYC).", "r²SCAN+rVV10 single point on a slab in our DFT code, with a search for lower electronic states, 2 runs (64 to 70 atoms): 115 to 130 s each on 16 vCPUs (AMD EPYC).", "optB88-vdW single point on a slab in our DFT code, with a search for lower electronic states, 2 runs (64 to 70 atoms): 32 to 40 s each on 16 vCPUs (AMD EPYC).", "RPBE single point on a slab in our DFT code, with a search for lower electronic states, 2 runs (64 to 70 atoms): 24 to 37 s each on 16 vCPUs (AMD EPYC).", "searches for saddles and their ends with a learned potential, and not DFT (70 atoms): 24 s on one shared H100.", "rev-vdW-DF2 force constants of an adsorbate by finite differences in our DFT code (70 atoms): 429 s on 16 vCPUs (AMD EPYC)."]}